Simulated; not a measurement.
{"title": "Zn (adatom) + Ga (top layer) → Zn (top layer) + Ga (adatom), on GaP(110), with its path", "sort": "an adatom's exchange into the top layer", "process": "epitaxy on GaP from the vapour, or its doping, pretreatment or contamination", "equation": "Zn (adatom) + Ga (top layer) → Zn (top layer) + Ga (adatom)", "surface": "GaP(110): unreconstructed, and the face of cleavage rather than the usual one of growth. It is clean. Before the step it holds one adatom, in the lowest place that was found outside the top layer. The displaced atom ends wherever the lowest path that was found leaves it, which needn't be its own lowest place.", "series": [{"series": "an adatom's exchange into the top layer, as the dopant changes (its sublattice: cation sites; crystal: GaP; face: (110); cover: none)", "what_changes": "the dopant", "here": "Zn"}, {"series": "an adatom's exchange into the top layer, as the crystal changes (dopant: Zn; its sublattice: cation sites; face: (110); cover: none)", "what_changes": "the crystal", "here": "GaP"}], "method": {"slab": "The slab has 5 atomic layers, and was built at the bulk's r²SCAN+rVV10 lattice constants. Its lowest layer is held, as is the underside's ending of H. The top's reconstruction and cover were chosen, and weren't tested against others. For this record DFT relaxed all but the 24 held atoms of the slab's 73 (Ga₃₀ZnP₃₀H₁₂), in a periodic cell of 11.53 by 10.87 Å at 90° (1.25 nm²) that is 22.5 Å high.", "dft": "Plane-wave PAW DFT in our DFT code, with a cutoff of 510 eV (around which the plane waves fade out), a 2×2 mesh of k-points shifted from Γ by 0.5 and 0.5 of a step, Gaussian smearing of 0.02 eV and a dipole correction. Structures were converged on r²SCAN+rVV10's own forces, to 0.03 eV/Å unless a doubt says otherwise, by our optimiser, in which a learned potential only chooses the next point. Each energy is then a single point with a search for lower electronic states, magnetic ones included. The values in HSE06-D3(BJ), rev-vdW-DF2, RPBE and ωB97M-V are such single points on r²SCAN+rVV10's structures, and not those methods' own minima or saddles. RPBE has no dispersion term, so can put a state that dispersion binds, as it does a large adsorbed molecule, far too high.", "search": "Paths were searched with the potential PET-MAD (PET-MAD-S 1.6, learned from r²SCAN without spin), with D3(BJ) added. It relaxed 32 chains of images to 4 given ends, and found 30 paths, repeats included. DFT's path ran on past the finished exchange, to an end that was little or no lower, and that tail is left out. 4 of the lowest paths were then tried in DFT. The record gives one that runs downhill from the gas if there is one, and otherwise the lowest, preferring those without side reactions. Each saddle has a negative curvature in DFT, and was followed down on both sides. A lower path, or another reaction altogether, may exist.", "zero_point_terms": "They are harmonic, from the vibrations of 6 atoms at and around the reacting bonds, with all the others held. Each is for r²SCAN+rVV10's own states, and needn't suit a method whose value is between others.", "warnings": "The optimiser's points go through the program's interface for dynamics, which can warn of a trajectory's energy whenever the search jumps to an unrelated structure. A real change of electronic state at a given structure shows against its single point, and is then listed as a doubt."}, "known_errors": ["This sort of step hasn't been checked against measurements. Where 17 of our saddles' energies from the gas were set against experiments, mostly for small molecules on silicon and metals, r²SCAN+rVV10 was off by 0.38 eV on average (70% of their mean size), and too low in 16. On the same structures the error was 0.30 eV (55%) in rev-vdW-DF2, 0.28 eV (51%) in RPBE.", "In 94 random steps of this kind, a second search with two to four times the tries found a path more than 0.1 eV lower, or one with no barrier, in 6, where barriers averaged 1.0 eV. Six slower ones hadn't ended, and neither search can find a mechanism that wasn't among its routes.", "On our structures, mostly of non-metals, VASP's single points repeated 133 of r²SCAN+rVV10's barriers to 0.008 eV on average (1% of their mean size), and 159 reaction energies to 0.012 eV (1%). A finer k-mesh moved such values by under 0.01 eV on average (under 1%), and by 0.17 eV at most.", "Energies are electronic ones, extrapolated to no smearing, with no zero-point, thermal or entropy terms and no spin–orbit coupling. They hold for this slab and coverage, and the slab's size wasn't varied for this case."], "reacting_bonds": {"site_and_mechanism": "the Zn adatom takes a top Ga atom's place, and pushes it out onto the surface"}, "outcome": "One saddle was found on the path.", "values": [{"quantity": "barrier", "definition": "The energy of the saddle less that of the surface before the step.", "eV": {"r²SCAN+rVV10": 1.34, "HSE06-D3(BJ)": 1.4, "rev-vdW-DF2": 1.27, "RPBE": 1.3, "ωB97M-V": 1.34}, "agreement": "The slab's 4 methods with dispersion span 0.13 eV, or 10% of r²SCAN+rVV10's value.", "zero_point_term_to_add_eV": {"r²SCAN+rVV10": -0.02}}, {"quantity": "reverse barrier", "definition": "The energy of the saddle less that of the path's end.", "eV": {"r²SCAN+rVV10": 1.42, "HSE06-D3(BJ)": 1.45, "rev-vdW-DF2": 1.35, "RPBE": 1.35, "ωB97M-V": 1.35}, "agreement": "The slab's 4 methods with dispersion span 0.10 eV, or 7% of r²SCAN+rVV10's value.", "zero_point_term_to_add_eV": {"r²SCAN+rVV10": -0.01}}, {"quantity": "reaction energy", "definition": "The energy of the path's end less that of the surface before the step. It's negative where the step releases energy. The product is the minimum in which this path ends, and may not be the lowest.", "eV": {"r²SCAN+rVV10": -0.08, "HSE06-D3(BJ)": -0.05, "rev-vdW-DF2": -0.08, "RPBE": -0.05, "ωB97M-V": -0.01}, "agreement": "The slab's 4 methods with dispersion agree on the sign, and span 0.07 eV. RPBE, without dispersion, has the same sign as r²SCAN+rVV10.", "zero_point_term_to_add_eV": {"r²SCAN+rVV10": -0.01}}, {"quantity": "reaction energy to the lowest product found", "definition": "The same equation's energy, to the lowest product of a separate search over sites and conformers, which a learned potential proposed and DFT relaxed. No path to that product was calculated. This case's series take this value. In it Ga4 is bonded to P1, Ga12 and P3; Zn73 is bonded to P2, P16 and P1.", "eV": {"r²SCAN+rVV10": -0.27, "HSE06-D3(BJ)": -0.26, "rev-vdW-DF2": -0.23, "RPBE": -0.22, "ωB97M-V": -0.23}, "agreement": "The slab's 4 methods with dispersion agree on the sign, and span 0.04 eV, or 15% of r²SCAN+rVV10's value. RPBE, without dispersion, has the same sign as r²SCAN+rVV10."}], "rate_constants": {"about": "log₁₀ of rates in s⁻¹ over one saddle at one site, by harmonic transition-state theory. Each takes its method's energies, and r²SCAN+rVV10's quantum vibrations of the atoms that the zero-point terms cover, with those under 50 cm⁻¹ raised to that. The spread is that of the methods with dispersion. It isn't the whole error, since tunnelling, other paths, anharmonic motion and the other atoms' entropy are left out. None is given where a barrier is too low for the theory, or from a molecule that the method binds by under 3kT. They haven't been checked against measurements, and aren't rates of growth or etching.", "tables": [{"of": "From the surface before the step over the saddle.", "rates": [{"celsius": 400, "log10_per_second": {"r²SCAN+rVV10": 2.9, "HSE06-D3(BJ)": 2.5, "rev-vdW-DF2": 3.4, "RPBE": 3.2, "ωB97M-V": 2.9}, "spread_in_decades": 0.9}, {"celsius": 550, "log10_per_second": {"r²SCAN+rVV10": 4.7, "HSE06-D3(BJ)": 4.4, "rev-vdW-DF2": 5.1, "RPBE": 4.9, "ωB97M-V": 4.7}, "spread_in_decades": 0.7}, {"celsius": 700, "log10_per_second": {"r²SCAN+rVV10": 6.0, "HSE06-D3(BJ)": 5.7, "rev-vdW-DF2": 6.3, "RPBE": 6.2, "ωB97M-V": 6.0}, "spread_in_decades": 0.6}]}, {"of": "Backwards from the path's end over the saddle.", "rates": [{"celsius": 400, "log10_per_second": {"r²SCAN+rVV10": 2.0, "HSE06-D3(BJ)": 1.9, "rev-vdW-DF2": 2.6, "RPBE": 2.6, "ωB97M-V": 2.6}, "spread_in_decades": 0.7}, {"celsius": 550, "log10_per_second": {"r²SCAN+rVV10": 4.0, "HSE06-D3(BJ)": 3.8, "rev-vdW-DF2": 4.4, "RPBE": 4.4, "ωB97M-V": 4.4}, "spread_in_decades": 0.6}, {"celsius": 700, "log10_per_second": {"r²SCAN+rVV10": 5.3, "HSE06-D3(BJ)": 5.2, "rev-vdW-DF2": 5.7, "RPBE": 5.7, "ωB97M-V": 5.7}, "spread_in_decades": 0.5}]}]}, "states": {"about": "All of these are r²SCAN+rVV10's, unless a key names another method. An atom's number is its place in the cell, and a bonded neighbour is any atom within about 1.3 times the sum of the covalent radii, which at a saddle can be a mere contact. Energies count from the surface before the step, with any arriving gas far away. An imaginary wavenumber is from DFT's curvature along a direction that the optimiser's model gave, so its size is a lower limit. A slab's gap and edges are those of the whole thin slab at its k-points, surface states and underside included, so they aren't the material's own. Those points omit Γ, so they can overstate even the slab's gap, and serve only to compare states. The dipole is the whole cell's, and is positive where its positive end is on top.", "in_order": [{"state": "the surface before the step", "is": "a minimum", "energy_eV": 0.0, "bonded_neighbours_Å": {"Zn73": "Ga10 2.43, P1 2.48", "Ga10": "P8 2.37, P7 2.37, P22 2.40, Zn73 2.43"}, "bader_charges_e": {"Zn73": 0.3, "Ga10": 0.7}, "gap_eV": {"r²SCAN+rVV10": 1.69, "HSE06-D3(BJ)": 2.07}, "band_edges_from_the_vacuum_eV": {"r²SCAN+rVV10": {"highest_filled": -5.4, "lowest_empty": -3.71}, "HSE06-D3(BJ)": {"highest_filled": -5.53, "lowest_empty": -3.46}}, "dipole_e_Å": -0.1}, {"state": "the path's start", "is": "a minimum", "energy_eV": 0.0}, {"state": "the saddle", "is": "a saddle", "energy_eV": 1.34, "imaginary_wavenumber_per_cm": 45, "bonded_neighbours_Å": {"Zn73": "P22 2.34, P7 2.38, Ga10 2.37", "Ga10": "P8 2.32, Zn73 2.37"}, "bader_charges_e": {"Zn73": 0.56, "Ga10": 0.44}, "gap_eV": {"r²SCAN+rVV10": 1.63, "HSE06-D3(BJ)": 2.04}, "dipole_e_Å": -0.15, "other_bonds_since_the_reactants": "P7–Zn73 and P22–Zn73 formed, and P7–Ga10 and Ga10–P22 parted"}, {"state": "the path's end", "is": "a minimum", "energy_eV": -0.08, "bonded_neighbours_Å": {"Zn73": "P22 2.25, P7 2.31, P8 2.31", "Ga10": "P8 2.61, P7 2.61, Ga4 2.69"}, "bader_charges_e": {"Zn73": 0.63, "Ga10": 0.53}, "gap_eV": {"r²SCAN+rVV10": 1.59, "HSE06-D3(BJ)": 2.01}, "dipole_e_Å": -0.05, "other_bonds_since_the_reactants": "Ga4–Ga10, P7–Zn73, P8–Zn73 and P22–Zn73 formed, and P1–Zn73, Ga10–P22 and Ga10–Zn73 parted"}]}, "structures": {"about": "Positions in Å of the reacting groups and the atoms that hold them, with the vacuum along +z. The slab is periodic in its plane, so two bonded atoms may be printed a cell apart. The minima and saddles are r²SCAN+rVV10's.", "the path's start": "P1 0.08 12.06 15.06; Ga4 2.00 13.23 14.50; P7 0.00 6.59 15.18; P8 3.80 6.64 15.21; Ga10 1.89 8.01 14.97; P22 1.93 9.39 13.00; Zn73 1.33 10.15 15.99", "the saddle": "P1 0.04 11.81 15.04; Ga4 1.96 13.06 14.56; P7 0.00 6.75 15.24; P8 4.10 6.35 15.28; Ga10 2.73 8.13 15.88; P22 1.92 9.48 12.98; Zn73 0.73 8.99 14.93", "the path's end": "P1 0.00 12.06 15.19; Ga4 1.92 13.30 14.74; P7 0.09 6.57 15.09; P8 3.76 6.57 15.09; Ga10 1.92 4.88 15.85; P22 1.92 9.53 13.02; Zn73 1.92 7.85 14.50"}, "run_times": ["relaxations with the learned potential PET-MAD and D3(BJ), 6 runs (73 atoms): 29 to 50 s each on 8 vCPUs (AMD EPYC, Intel Xeon).", "r²SCAN+rVV10 relaxation in our DFT code, with the learned potential PET-MAD choosing the steps, 4 runs (73 atoms): 47 to 140 s each on 16 vCPUs (AMD EPYC, Intel Xeon, Intel Xeon 6975P-C).", "r²SCAN+rVV10 single point in our DFT code, with a search for lower electronic states, 10 runs (73 atoms): 59 to 273 s each on 16 vCPUs (AMD EPYC, Intel Xeon, Intel Xeon 6975P-C).", "search for the step's paths with the learned potential PET-MAD and D3(BJ), 2 runs (73 atoms): 2,686 to 2,965 s each on 16 vCPUs (AMD EPYC).", "r²SCAN+rVV10 search for saddles and their ends in our DFT code, with the learned potential PET-MAD choosing the steps, 2 runs (73 atoms): 2,982 to 6,797 s each on 16 vCPUs (AMD EPYC, Intel Xeon).", "rev-vdW-DF2 single point in our DFT code, with a search for lower electronic states, 2 runs (73 atoms): 54 to 99 s each on 16 vCPUs (AMD EPYC, AMD EPYC 9755).", "RPBE single point in our DFT code, with a search for lower electronic states, 2 runs (73 atoms): 51 to 52 s each on 16 vCPUs (AMD EPYC, Intel Xeon 6975P-C).", "HSE06-D3(BJ) single point in our DFT code, with a search for lower electronic states, 2 runs (73 atoms): 294 to 854 s each on 16 vCPUs (AMD EPYC, AMD EPYC 9755).", "ωB97M-V single point in our DFT code, with a search for lower electronic states, 2 runs (73 atoms): 2,229 to 3,036 s each on 16 vCPUs (Intel Xeon).", "rev-vdW-DF2 single points on 2 structures in our DFT code, with a search for lower electronic states, 2 runs (73 atoms): 123 to 226 s each on 16 vCPUs (AMD EPYC, Intel Xeon).", "RPBE single points on 2 structures in our DFT code, with a search for lower electronic states, 2 runs (73 atoms): 87 to 181 s each on 16 vCPUs (AMD EPYC, Intel Xeon).", "HSE06-D3(BJ) single points on 2 structures in our DFT code, with a search for lower electronic states, 2 runs (73 atoms): 36 to 39 s each on one H100.", "ωB97M-V single points on 2 structures in our DFT code, with a search for lower electronic states, 2 runs (73 atoms): 73 to 74 s each on one H100.", "r²SCAN+rVV10 force constants by finite differences in our DFT code, 5 runs (73 atoms): 261 to 600 s each on 16 vCPUs (AMD EPYC, Intel Xeon, Intel Xeon 6975P-C)."]}